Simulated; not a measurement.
{"formula": "Zr5Fe4Cu", "space_group": "P4/mmm", "property": "magnetic ground state among collinear orders", "method": {"name": "r²SCAN", "program": "dft", "known_error": "On metals of V to Ni other than oxides and halides in our tests, it told rightly whether a magnet has a net moment or is an antiferromagnet in 82 of 96, made strong magnets' net moments 14% too large on average, and gave moments to 13 of 22 that have no magnetic order. Its competing phases and elements may have used any of our builds. Put on one zero, their energies agreed within 0.13 meV per atom in nine of ten, but about one magnetic run in fifty ended in another state."}, "notes": ["The moments are spins alone, and a site's is that within a sphere whose radius is about 0.4 of its atom's shortest bond.", "A label such as Zr1 counts that element's sites, in the structure's order.", "r²SCAN puts the magnetic metals Cr, Fe and Co too low in energy beside many of their compounds, so one that has been made can seem unstable, most of all where that element is among its competing phases.", "Plain r²SCAN's moments in the antiferromagnetic metals that we tested were about right where the measured ones are large, but 1 to 2 μB too high where those are about 2 μB or less. Plain r²SCAN also gives moments, small or large, to many metals that have no magnetic order."], "caution": "Some of these results are doubtful; see the notes after them.", "values": {"magnetic_order": "antiferromagnetic", "kind_of_order_is_decided_in_this_method": true, "net_moment_μB_per_formula_unit": 0.0, "site_moments_μB": {"Zr1": [0.57, -0.57], "Zr2": [0.55, -0.55], "Zr3": [0.34, -0.34], "Fe1": [1.97, -1.97], "Fe2": [1.82, -1.82]}, "list_of_orders": [{"order": "the ground state's order (spins opposed in none of the Fe1–Fe1 pairs at 3.21 Å, none of the Fe1–Fe2 pairs at 3.26 Å and all of the Fe2–Fe2 pairs at 6.38 Å)", "energy_meV_per_magnetic_atom": -6.5}, {"order": "parallel spins on Fe1 and Fe2 with Zr1 and Zr2 opposed", "energy_meV_per_magnetic_atom": 0}, {"order": "spins opposed in all of the Fe1–Fe1 pairs at 3.21 Å, all of the Fe1–Fe2 pairs at 3.26 Å and none of the Fe2–Fe2 pairs at 6.38 Å", "energy_meV_per_magnetic_atom": 7.1}]}, "structure": {"cell": {"a": 3.223, "c": 16.144}, "sites": [["Zr", "1a", 0, 0, 0], ["Zr", "2g", 0, 0, 0.1989], ["Zr", "2g", 0, 0, 0.3947], ["Fe", "2h", 0.5, 0.5, 0.0991], ["Fe", "2h", 0.5, 0.5, 0.3006], ["Cu", "1d", 0.5, 0.5, 0.5]], "relaxed_in": "r²SCAN", "starting_structure": "a calculated one from the Alexandria database"}, "ground_state": {"method": "r²SCAN", "program": "dft", "energy_above_hull_meV_per_atom": 105}, "notes_on_the_results": {"notes": ["By their coarse meshes of k-points, the list's energies can be several meV off.", "Spins are parallel out to 5.60 Å, and opposed in 1/5 of the Fe2–Fe2 pairs at 6.44 Å and in none of the Fe1–Fe1 pairs at 6.45 Å.", "This is the lowest state found from 35 collinear starts. The list's distances and energies, per Fe, are from rougher runs with fewer k-points, on the structure relaxed from parallel spins. With the two compared states relaxed and with the full k-points, this state lies 6.8 meV per Fe below the state whose large Fe spins are parallel. The list leaves out further states, from +7.5 up."]}}